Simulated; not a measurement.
{"formula": "C5H7Cl2N5", "space_group": "Pnma", "property": "effective masses", "method": {"name": "r²SCAN+rVV10 without spin–orbit coupling or phonons, as the bare bands' conductivity masses, averaged over each edge's carriers at 300 K", "program": "The DFT code and BoltzTraP2 26.3.1", "known_error": "We have no test on crystals of molecules, whose masses depend strongly on the functional, and whose real carriers often hop as small polarons."}, "notes": ["A carrier's mass is the harmonic mean over directions.", "The distance to the next band is the least at one k-point, among the states within 0.1 eV of the edge.", "The remaining notes are on the crystal's structure and ground state.", "In a crystal of molecules, the gap in r²SCAN+rVV10 was typically 35 to 45% narrower than by G₀W₀ in our tests."], "values": {"electron_mass_mₑ": 2.5, "electron_masses_by_direction_mₑ": {"along c": 2.1, "along a": 2.2, "along b": 3.8}, "electron_density_of_states_mass_mₑ": 2.4, "effective_density_of_conduction_states_at_300_K_per_cm3": 9.6e+19, "conduction_bottom_at": "Γ", "distance_to_the_next_conduction_band_eV": 0.0, "hole_mass_mₑ": 2.2, "hole_masses_by_direction_mₑ": {"along b": 0.81, "along c": 7.6, "along a": 37}, "hole_density_of_states_mass_mₑ": 4.9, "effective_density_of_valence_states_at_300_K_per_cm3": 2.7e+20, "valence_top_at": "Γ", "distance_to_the_next_valence_band_eV": 0.0}, "structure": {"cell": {"a": 13.359, "b": 6.347, "c": 9.4}, "sites": [["C", "4c", 0.0777, 0.25, 0.2159], ["C", "4c", 0.0808, 0.25, 0.451], ["C", "4c", 0.1281, 0.25, 0.6752], ["C", "4c", 0.1842, 0.25, 0.4568], ["C", "4c", 0.2385, 0.25, 0.3287], ["H", "4c", 0.0414, 0.25, 0.1126], ["H", "4c", 0.1254, 0.25, 0.7898], ["H", "4c", 0.2146, 0.25, 0.112], ["H", "4c", 0.2847, 0.25, 0.6349], ["H", "4c", 0.3719, 0.25, 0.2203], ["H", "4c", 0.3786, 0.25, 0.408], ["H", "4c", 0.4748, 0.25, 0.8772], ["N", "4c", 0.0245, 0.25, 0.3328], ["N", "4c", 0.0481, 0.25, 0.5893], ["N", "4c", 0.1788, 0.25, 0.2116], ["N", "4c", 0.2111, 0.25, 0.5975], ["N", "4c", 0.3363, 0.25, 0.3163], ["Cl", "4c", 0.3031, 0.25, 0.942], ["Cl", "4c", 0.4398, 0.25, 0.6109]], "relaxed_in": "r²SCAN+rVV10", "starting_structure": "a measured one from the Crystallography Open Database"}, "ground_state": {"method": "r²SCAN+rVV10", "program": "dft", "energy_above_hull_meV_per_atom": 125, "magnetic_order": "none"}, "run_times": {"this_property": ["r²SCAN+rVV10 single point with band energies, 5 runs (76 atoms, 12 k-points): from 18 s (bands at 24 k-points) to 2.4 min (bands at 320 k-points) on 16 vCPUs (Intel Xeon), summing to 7.6 min.", "BoltzTraP2, band interpolation and Boltzmann transport (76 atoms, 9 bands, 366 irreducible k-points): 3 s on 4 vCPUs (AMD EPYC).", "Together these used 2.0 vCPU-hours."]}}